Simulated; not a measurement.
{"formula": "Cs2RbInP2", "space_group": "Ibam", "property": "point defect", "of": {"defect": "Co on In's site"}, "method": {"name": "r²SCAN+rVV10 supercell at one k-point, searched from several starting structures in PBEsol, corrected for its size, and set against HSE06's band edges", "program": "VASP 6.6.1, with our DFT code for the band edges and the permittivity, and pydefect 0.10.1 for the correction", "known_error": "Twenty-nine levels of Ti to Cu, nearly all in tetrahedral semiconductors, were 0.2 eV from measured ones on average, but both in gaps of over 3.5 eV were 0.8 too high; formation energies were 0.5 eV off for Schottky and Frenkel pairs, nearly all in halides, and a like calculation of neutral oxygen vacancies was 0.8 eV off."}, "notes": ["Charges from +4 to −4 were calculated, in a supercell of 48 atoms whose images lie 10.4 Å apart. There, at one mean-value k-point, away from Γ, VASP relaxed 45 defect structures with PBEsol, and then, with r²SCAN+rVV10, the best at each charge that the defect held. A relaxation stops, often at its first step in the second functional, once it is predicted to gain under 4 meV more in the first or 8 meV in the second, and that gain is counted. One that runs out of steps may have up to 50 meV left. The size correction (after Kumagai and Oba) uses a static permittivity of 9.5 to 14.1 by axis.", "An electron that might trap itself beside it wasn't sought. Only the nearest neighbours are listed, so longer bonds may be left out.", "The remaining notes are on the crystal's structure and ground state.", "The gap in r²SCAN+rVV10 is typically 20 to 30% too narrow, by our tests."], "caution": "Some of these results are doubtful; see the notes after them.", "values": {"stable_charges": null, "transition_levels": null, "formation_energy_with_fermi_level_at_valence_band_top_eV": null, "formation_energy_with_fermi_level_in_mid_gap_eV": null}, "structure": {"cell": {"a": 7.793, "b": 15.658, "c": 6.931}, "sites": [["Cs", "8j", 0.2345, 0.3218, 0], ["Rb", "4a", 0, 0, 0.25], ["In", "4b", 0.5, 0, 0.25], ["P", "8j", 0.1808, 0.5909, 0]], "relaxed_in": "r²SCAN+rVV10", "starting_structure": "a calculated one from the Alexandria database"}, "ground_state": {"method": "r²SCAN+rVV10", "program": "our DFT code", "energy_above_hull_meV_per_atom": 0, "magnetic_order": "none"}, "notes_on_the_results": {"notes": ["The band edges are HSE06's, by our DFT code, 1.6 eV apart. Aligned by the mean electrostatic potential, HSE06's valence-band top lies 0.30 eV below r²SCAN+rVV10's, and its conduction-band bottom 0.11 eV above r²SCAN+rVV10's, whose gap is 1.14 eV with the supercell's settings. Unless it is said below, a deep level stays put while those edges move, so its depth changes by that edge's shift.", "The defect's levels aren't settled, since at a charge of −3 a run didn't finish or didn't settle.", "The study goes on without counting those runs of the defect, so none of the numbers below is settled. That leaves no calculated state at a charge of −3, though one there may be stable. It may lie far lower, so any formation energy below may be far too high, and any charge beyond those that were calculated is a guess. As the Fermi level rises through the gap, the defect's charge goes from +2 to +1, then 0, then −1. (+2/+1) lies 0.22 eV above the valence-band top and 1.34 eV below the conduction-band bottom. (+1/0) lies 0.52 eV above the valence-band top and 1.03 eV below the conduction-band bottom. (0/−1) lies 1.13 eV above the valence-band top and 0.43 eV below the conduction-band bottom.", "At a charge of 0, with four unpaired electrons and 79% of the atoms' spin on one Co, it has 4 P at 2.42 Å, where In had 4 P at 2.65 Å. At a charge of −1, with three unpaired electrons and 92% of the atoms' spin on one Co, it has 4 P at 2.52 Å, where In had 4 P at 2.65 Å. At a charge of +1, with three unpaired electrons and 81% of the atoms' spin on one Co, it has 4 P at 2.31 Å, where In had 4 P at 2.65 Å. At a charge of +2, with two unpaired electrons and 81% of the atoms' spin on one Co, it has 4 P at 2.22 Å, where In had 4 P at 2.65 Å.", "Formation energy, not settled: 1.67 eV with the Fermi level in mid-gap (0.93 eV at the valence-band top and 1.24 eV at the conduction-band bottom), under the conditions of growth that favour the defect most, with chemical potentials, counted from the elements at 0 K, of −0.36 eV for Co and −0.65 eV for In, in equilibrium with solid RbCo₂P₂ from the Materials Project, solid Cs₆InP₃ (structure by analogy), solid CsRb₄P₄ from OQMD and solid Rb₆InP₃ (structure by analogy).", "At a charge of +1 the defect can capture an electron from the conduction-band bottom, which frees 1.03 eV. Its luminescence isn't settled, since its levels aren't, so these numbers are only for information. The atoms then move, by 3.2 amu^½ Å in mass-weighted distance, and give 0.35 eV to phonons, so the emission peaks at 0.69 eV. Of that relaxation, 0.11 eV is the correction for the cell's size, mostly for the ions' polarisation beyond it. The motion and its forces are only those within the cell. By the forces that set off that motion, the phonons' mean energy is 24 meV, and so the Huang–Rhys factor is 14. That makes the band 0.22 eV wide at half its height in the cold, and 0.33 eV at 300 K. The two states' parabolas cross 0.34 eV up, which is the classical barrier to capture without light. Any error in HSE06's gap passes into these energies.", "Where Co has a partly filled d or f shell, its levels are less sure, since r²SCAN misplaces such a shell. The spin isn't settled, since with no unpaired electrons the charge of +2 lies only about 0.01 eV higher than with two; and with one unpaired electron the charge of +1 lies only about 0.04 eV higher than with three. That near the valence-band top, and at so high a charge, (+2/+1) may not lie in the gap at all, given the error of the correction for the cell's size."]}, "run_times": {"this_property": ["Our DFT code, r²SCAN single point, 2 runs (12 atoms): 11 s (24 k-points) and 16 s (96 k-points) on 4 vCPUs (Intel Xeon).", "Our DFT code, r²SCAN single point with band energies, 3 runs (12 atoms): from 14 s (48 k-points, bands at 4 k-points) to 22 s (24 k-points, bands at 30 k-points) on 4 vCPUs (Intel Xeon), summing to 52 s.", "Our DFT code, HSE06 single point with band energies (12 atoms, 32 k-points, bands at 2 k-points): 1.7 min on 16 vCPUs (AMD EPYC).", "Our DFT code, r²SCAN DFPT Γ-point phonons, permittivity and Born charges with their ground state (12 atoms, 48 k-points, further k-points of its own for the field's response): 43 s on 16 vCPUs (AMD EPYC).", "pydefect, finite-size charge corrections, 52 runs: 2 to 5 s each on 4 vCPUs, summing to 2.3 min.", "Its runs, timed or not, include those on the perfect crystal, and any on an element, but not those behind its hull of competing phases."]}}